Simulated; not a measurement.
{"fragment": "MoCpN(CO)2", "formula": "MoC7H5NO2", "abbreviations": {"Cp": "cyclopentadienyl, C5H5"}, "face": "Mo(110)", "about": "Part of a network of reactions for the thermal atomic layer deposition of Mo on itself. The slab was cut from the crystal at rev-vdW-DF2's lattice (a = 3.149 Å), and is 6.7 Å thick, with its lowest 50% of atoms held. In rev-vdW-DF2's tests of this slab with Cl, CO and an adatom, a finer k-mesh than the energies' moved an energy of adsorption by up to 0.03 eV (1.5%), a wider cell (where the site was the same) by 0.02 eV (0.8%), and more held layers by 0.02 eV (0.9%), where the percentages are of those energies' mean size. ", "method": "Plane-wave PAW DFT. rev-vdW-DF2 made the structures and vibrations, from starts that learned potentials proposed, and r²SCAN+rVV10, optB88-vdW and RPBE are single points on those structures. optB88-vdW is close kin to rev-vdW-DF2, so their agreement shows little, and RPBE has no dispersion, so it binds large fragments too weakly. A star marks what is adsorbed. Each fragment is alone in its cell on a clean face, where a film that grows is crowded and rough. Energies are electronic, with no zero-point energy unless they say so. The slab is Mo100, with its lowest 50 atoms held, in a cell of 1.75 nm² by 25 Å, with a dipole correction. Its k-mesh is 2×2 shifted for structures and 3×3 for energies, which are extrapolated from a Gaussian smearing of 0.2 eV. Each energy had a search for lower electronic states. rev-vdW-DF2's also tested for a magnet, and the other methods have spin only where it found one. Free molecules and solids were relaxed in rev-vdW-DF2 too, in cells and meshes of their own, and each method has one cutoff for them and the slab. Atoms count as bonded within 1.22 times the sum of their covalent radii plus 0.1 Å, and hollows of different stacking aren't told apart. Wavenumbers are with the slab held still, so by the reduced mass the stretch of a bond to one of its atoms is too low, by up to about half where that atom is much the lighter.", "search": "The learned potential PET-MAD relaxed 112 starts, which were made by docking it at random sites. It then tried 96 changes to the lowest. Another learned potential relaxed 144 more starts. DFT relaxed 2 of the proposed structures.", "known_errors": ["Against 9 binding energies of H, O and small molecules on Ru, Rh and Ir, derived from measurements, the mean absolute error was 0.33 eV (29% of the mean size) in rev-vdW-DF2, 0.49 (43%) in r²SCAN+rVV10, 0.33 (29%) in optB88-vdW and 0.29 (25%) in RPBE. In rev-vdW-DF2, all of them were too strong. RPBE's error is mostly that of NH₃ and two alkanes, which it binds too weakly or not at all. In rev-vdW-DF2, 7 differences between them of over 0.2 eV (0.61 on average) were 25% off, and 100% had the right sign. So rev-vdW-DF2 missed our pass mark (0.2 eV and 25%, with differences under 50% off and 85% right in sign). Trends between faces are barely tested. No measured case had a halogen, a precursor or a large ligand, or was on Mo or a compound.", "In all 26 whole reactions that were checked against tabulated enthalpies (of metal halides, carbonyls and RuO₄), all four methods put the way from the gaseous precursor to the film too far uphill, by a mean 1.6 to 1.9 eV a molecule (47% to 57% of the mean size). Their spread doesn't show this error, and how it's shared among the steps is unknown.", "A random 75 early fragments were searched again, about three times as hard and from another seed. In rev-vdW-DF2 that found a state over 0.1 eV lower (3% of a mean formation energy) in 6 of them, by at most 0.8 eV. The larger ones among them had had about 50 to 65 starts on PET-MAD, where later ones have 112."], "first_starts_that_became_something_else_on_PET-MAD": {"MoCpN(CO)* + CO*": 16, "Mo(cyclo[CCHCHCHCH])N(CO)2* + H*": 2, "Mo(NCO)Cp(CO)*": 1, "MoN(CO)2* + (Cp)*": 1, "others": 1}, "formation_energy_eV": {"reaction": "Mo(solid) + 7 CH4(g) + 2 H2O(g) + NH3(g) → MoCpN(CO)2* + 15 H2(g)", "rev-vdW-DF2": 3.62, "r²SCAN+rVV10": 4.5, "optB88-vdW": 3.51, "RPBE": 6.68, "range": "3.17 eV, 69% of their mean size (0.99 eV without RPBE)", "signs": "agree"}, "in_rev-vdW-DF2": {"bonded": "Mo to 3 Mo; C to 3 Mo (×2); O to 2 Mo (×2); N to 3 Mo", "bonds_to_the_slab_Å": {"Mo1–Mo(s)": [2.83, 2.84, 2.84], "C12–Mo(s)": [2.19, 2.29, 2.3], "O13–Mo(s)": [2.13, 2.3], "C14–Mo(s)": [2.19, 2.29, 2.3], "O15–Mo(s)": [2.13, 2.31], "N16–Mo(s)": [1.98, 2.12, 2.12]}, "own_bonds_Å": {"Mo1–C2": 2.35, "Mo1–C4": 2.36, "C2–C4": 1.43, "Mo1–C6": 2.35, "C4–C6": 1.42, "Mo1–C8": 2.35, "C6–C8": 1.43, "Mo1–C10": 2.36, "C2–C10": 1.42, "C8–C10": 1.43, "Mo1–C12": 2.02, "C12–O13": 1.36, "Mo1–C14": 2.01, "C14–O15": 1.36, "Mo1–N16": 1.99}, "bader_charge_e": -2.79, "bader_charges_e": {"Mo1": 1.43, "C2": -0.12, "C4": -0.12, "C6": -0.11, "C8": -0.14, "C10": -0.12, "C12": -0.26, "O13": -1.08, "C14": -0.26, "O15": -1.08, "N16": -1.31}, "work_function_eV": {"clean": 4.84, "with_it": 4.29}, "d_band_centre_of_the_bonded_atoms_when_clean_eV": -0.2, "largest_move_of_a_slab_atom_Å": 0.19, "wavenumbers_cm-1": "25 59 66 143 158 165 212 228 299 312 333 346 363 380 385 411 446 470 477 517 578 595 600 715 797 814 823 825 827 895 904 997 1004 1048 1051 1065 1074 1112 1247 1348 1352 1414 1420 3136 3140 3150 3153 3161", "poses_and_their_eV_above_it_on_the_structures_mesh": [["Mo to 3 Mo; C to 3 Mo (×2); O to 2 Mo (×2); N to 3 Mo", 0.0], ["Mo to 3 Mo; C to 3 Mo (×2); O to 2 Mo; O to 1 Mo; N to 3 Mo", 0.07]], "structure_Å": "Mo1 0.00 0.00 2.36; C2 0.85 0.92 4.36; H3 1.53 1.76 4.32; C4 1.23 -0.46 4.32; H5 2.24 -0.83 4.23; C6 0.04 -1.24 4.36; H7 0.00 -2.33 4.31; C8 -1.07 -0.36 4.42; H9 -2.12 -0.65 4.45; C10 -0.57 0.98 4.43; H11 -1.17 1.88 4.44; C12 -0.02 -1.81 1.47; O13 0.38 -3.08 1.75; C14 1.70 0.62 1.47; O15 3.02 0.67 1.76; N16 -1.38 0.98 1.32; Mo(s) -1.64 -0.80 0.18; Mo(s) 1.16 -0.82 -0.08; Mo(s) 0.20 1.81 0.18; Mo(s) -0.78 -3.38 -0.01; Mo(s) 1.98 -3.41 0.13; Mo(s) 2.93 1.86 -0.01; Mo(s) 3.88 -0.73 0.13; Mo(s) -2.65 1.87 0.09"}, "run_times": ["a search for a fragment's poses with the learned potential PET-MAD (116 atoms): 1,211 s on 16 vCPUs (AMD EPYC).", "relaxations with a learned potential, and not DFT (116 atoms): 30 s on one shared H100.", "rev-vdW-DF2 relaxation of a slab, 3 runs (100 to 116 atoms): 112 to 1,518 s each on 16 vCPUs (AMD EPYC, Intel Xeon).", "rev-vdW-DF2 single point on a slab, with a search for lower electronic states, 4 runs (100 to 116 atoms): 64 to 888 s each on 16 vCPUs (AMD EPYC).", "r²SCAN+rVV10 single point on a slab, with a search for lower electronic states, 2 runs (100 to 116 atoms): 253 to 386 s each on 16 vCPUs (AMD EPYC).", "optB88-vdW single point on a slab, with a search for lower electronic states, 2 runs (100 to 116 atoms): 78 to 166 s each on 16 vCPUs (AMD EPYC).", "RPBE single point on a slab, with a search for lower electronic states, 2 runs (100 to 116 atoms): 63 to 161 s each on 16 vCPUs (AMD EPYC).", "rev-vdW-DF2 force constants of an adsorbate by finite differences in the DFT code, 3 runs (116 atoms): 1,357 to 1,842 s each on 16 vCPUs (AMD EPYC)."]}